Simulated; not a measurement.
{"formula": "KTb2CuS4", "space_group": "Cmcm", "property": "electronic permittivity and Born charges", "method": {"name": "HSE06 perturbation theory, with the ions held, on the structure from r²SCAN", "program": "our DFT code", "known_error": "In our tests of HSE06 on 19 crystals without moments, the electronic permittivity was typically 2% from the measured one, and at worst 35% too low, but no tested crystal had 4f in the core."}, "notes": ["The indices and the reflectance, at normal incidence, hold well below the gap and above the vibrations, and the polarisability is by Clausius and Mossotti's relation. A single permittivity is a mean over directions, and the single index and the reflectance follow from the mean electronic permittivity. The principal indices are listed lowest first, and the birefringence is their spread.", "Tensors have x along a and y in the plane of a and b, and a Born tensor is that of the atom at its site's listed position, with a row for each direction of the field. An element's sites are numbered in the structure's order.", "The structure's stability wasn't tested in HSE06.", "The remaining notes are on the crystal's structure and ground state.", "Tb is calculated as trivalent, with its 4f electrons held in the core, so their moment and levels are left out. Its PAW file is pslibrary's, regenerated with an added f projector that was set by agreement with VASP.", "r²SCAN puts Cu's and Ag's filled d levels too high, so such a compound's gap is typically 0.6 to 1.1 eV too narrow, and can close."], "caution": "Some of these results are doubtful; see the notes after them.", "structure": {"cell": {"a": 3.96, "b": 13.501, "c": 13.713}, "sites": [["K", "4c", 0, 0.1085, 0.25], ["Tb", "8f", 0, 0.3655, 0.0628], ["Cu", "4c", 0, 0.8369, 0.25], ["S", "4a", 0, 0, 0], ["S", "4c", 0, 0.4303, 0.25], ["S", "8f", 0, 0.2632, 0.6121]], "relaxed_in": "r²SCAN", "starting_structure": "a measured one from the Crystallography Open Database"}, "values": {"electronic_permittivity": 5.45, "refractive_index": 2.33, "principal_refractive_indices": [2.225, 2.37, 2.405], "birefringence": 0.18, "reflectance_below_the_gap": 0.16, "electronic_polarisability_Å3_per_formula_unit": 26.1, "electronic_permittivity_tensor": [[5.62, 0, 0], [0, 4.95, 0], [0, 0, 5.78]], "born_charges_e": [{"site": "K", "mean": 1.26, "tensor": [[1.1, 0, 0], [0, 1.5, 0], [0, 0, 1.18]]}, {"site": "Tb", "mean": 3.94, "tensor": [[4.22, 0, 0], [0, 3.45, 0], [0, 0.3, 4.16]]}, {"site": "Cu", "mean": 0.43, "tensor": [[0.56, 0, 0], [0, 0.43, 0], [0, 0, 0.3]]}, {"site": "S1", "mean": -2.76, "tensor": [[-3.53, 0, 0], [0, -3.06, 0.93], [0, 0.82, -1.69]]}, {"site": "S2", "mean": -2.17, "tensor": [[-1.69, 0, 0], [0, -1.44, 0], [0, 0, -3.39]]}, {"site": "S3", "mean": -2.32, "tensor": [[-2.44, 0, 0], [0, -2.16, 0.38], [0, 0.5, -2.37]]}]}, "ground_state": {"method": "r²SCAN", "program": "our DFT code", "energy_above_hull_meV_per_atom": 0, "magnetic_order_without_4f_moments": "none"}, "notes_on_the_results": {"notes": ["The field's k-mesh was a little too coarse. So HSE06's response is corrected by two thirds of the change that r²SCAN shows from that mesh to a converged one, since HSE06's electronic permittivity changed by about that share in our tests. Uncorrected, the mean electronic permittivity is 5.37.", "Where the gap without exact exchange is narrow or closed, as it is here, HSE06's electronic permittivity can be far off."]}, "run_times": {"this_property": ["Our DFT code, HSE06 single point (16 atoms, 24 k-points): 1.8 min on 16 vCPUs (AMD EPYC).", "Our DFT code, HSE06 DFPT permittivity and Born charges with their ground state (16 atoms, 24 k-points): 15 min on 32 vCPUs (AMD EPYC).", "Our DFT code, r²SCAN DFPT permittivity and Born charges with their ground state, 2 runs (16 atoms): 92 s (24 k-points) and 4.8 min (80 k-points, 320-point k-mesh for the field's response in a reduced basis) on 16 vCPUs (AMD EPYC).", "Together these used 10 vCPU-hours."]}}